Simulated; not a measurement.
{"formula": "Au3AlSn", "space_group": "C2/m", "property": "electric field gradients and quadrupole couplings", "method": {"name": "r²SCAN", "program": "dft", "known_error": "These runs use's own PAW data, which differ from the ground state's."}, "notes": ["The gradients are for atoms at rest. Vzz is the tensor's principal value of largest size. A coupling is the size of eQVzz/h, for the isotope's tabulated quadrupole moment Q (Stone, IAEA, INDC(NDS)-0833, 2021). A site's number counts its element's sites in the structure's order.", "Spin–orbit coupling is left out, which can move the gradients at and beside Au and Sn. In our tests it moved some heavy elements' by next to nothing, and Bi's in Bi₂Se₃ by over half."], "caution": "Some of these results are doubtful; see the notes after them.", "structure": {"cell": {"a": 15.654, "b": 4.043, "c": 6.78, "beta": 98.95}, "sites": [["Au", "4i", 0.0282, 0, 0.3129], ["Au", "4i", 0.1591, 0, 0.6655], ["Au", "4i", 0.315, 0, 0.0205], ["Al", "4i", 0.0877, 0, 0.9884], ["Sn", "4i", 0.3374, 0, 0.6199]], "relaxed_in": "r²SCAN", "starting_structure": "a calculated one from the Alexandria database"}, "values": {"sites": {"Au1": {"Vzz_1e21_V_per_m2": 25.8, "asymmetry": 0.46, "Vzz_axis": "along b", "isotope": "197Au", "quadrupole_coupling_size_MHz": 342, "highest_NQR_line_MHz": 177}, "Au2": {"Vzz_1e21_V_per_m2": 11.1, "asymmetry": 0.35, "Vzz_axis": "along b", "isotope": "197Au", "quadrupole_coupling_size_MHz": 147, "highest_NQR_line_MHz": 75.2}, "Au3": {"Vzz_1e21_V_per_m2": -6.06, "asymmetry": 0.85, "Vzz_axis": "along b", "isotope": "197Au", "quadrupole_coupling_size_MHz": 80.2, "highest_NQR_line_MHz": 44.6}, "Al": {"Vzz_1e21_V_per_m2": 2.04, "asymmetry": 0.98, "isotope": "27Al", "quadrupole_coupling_size_MHz": 7.24, "highest_NQR_line_MHz": 1.92}, "Sn": {"Vzz_1e21_V_per_m2": -5.12, "asymmetry": 0.13}}}, "ground_state": {"method": "r²SCAN", "program": "dft", "energy_above_hull_meV_per_atom": 78, "magnetic_order": "none"}, "notes_on_the_results": {"notes": ["By Löwdin's projections in the DFT code, Au1's d orbitals hold 9.66 electrons, and dxy + dx²−y² − (dxz + dyz)/2 − dz² is −0.09, with z along the axis of Vzz; Au2's d orbitals hold 9.65 electrons, and dxy + dx²−y² − (dxz + dyz)/2 − dz² is −0.03, with z along the axis of Vzz; Au3's d orbitals hold 9.66 electrons, and dxy + dx²−y² − (dxz + dyz)/2 − dz² is +0.03, with z along the axis of Vzz. These counts move charge from anions to cations, so they compare only between sites with like neighbours, and to about 0.03 electron. A positive imbalance makes Vzz more positive, but uneven p orbitals, which aren't counted, often outweigh it.", "The gradient at Au1, Au2 and Au3 is less sure than the known error says. Those of linear gold(I) were 11 to 38% too small, and those of square-planar gold(III) up to 1.9 mm/s off, most of all where the measured one is near zero.", "At Al and Sn, a coarser mesh of k-points may change the gradient by up to a quarter, or by 0.04 × 10²¹ V/m² where it is small.", "Where the asymmetry is near 1, Vzz's sign and axis say little."]}, "run_times": {"this_property": ["r²SCAN single point with electric field gradients (10 atoms, 1,920 k-points): 1.7 min on 16 vCPUs (Intel Xeon).", "r²SCAN single point with electric field gradients on a coarser k-mesh as a check (10 atoms, 960 k-points): 2.2 min on 4 vCPUs (Intel Xeon).", "r²SCAN single point (10 atoms, 480 k-points): 17 s on 16 vCPUs (AMD EPYC).", "Together these used 41 vCPU-minutes."]}}